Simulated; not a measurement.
{"formula": "Y2AuZn3Ga4", "space_group": "P-4m2", "property": "Bader charges", "method": {"name": "r²SCAN, with Bader's analysis of the density", "program": "our DFT code", "known_error": "In our tests on over 100 crystals, our DFT code's and VASP's mean charges of an element differed by 0.01 e in the median, and by about 0.3 e at most, in perchlorates, where our DFT code's match a calculation with all the electrons."}, "notes": ["Sites are numbered by element in the order of the structure's list, and are given only where an element's atoms differ by 0.05 e or more.", "A Bader charge is not an oxidation state: in a salt it's usually smaller, and in an alloy it also counts how the atoms share the space.", "Our own script averages the atoms' charges, and gives any maximum of the density on a bond between two like atoms of a non-metal or metalloid to those atoms.", "Electrons between the atoms, as in an electride, count as an atom's unless the density has a maximum there.", "The values leave out spin–orbit coupling."], "values": {"mean_charges_e": {"Y": 1.68, "Au": -1.16, "Zn": -0.32, "Ga": -0.31}, "charges_of_unlike_sites_e": {"Zn1": 0.04, "Zn2": -0.5}, "mean_basin_volumes_Å3": {"Y": 16.7, "Au": 24.2, "Zn": 16.9, "Ga": 18.6}}, "structure": {"cell": {"a": 4.131, "c": 10.715}, "sites": [["Y", "2g", 0, 0.5, 0.2508], ["Au", "1a", 0, 0, 0], ["Zn", "1b", 0.5, 0.5, 0], ["Zn", "2g", 0, 0.5, 0.637], ["Ga", "1c", 0.5, 0.5, 0.5], ["Ga", "1d", 0, 0, 0.5], ["Ga", "2g", 0, 0.5, 0.8591]], "relaxed_in": "r²SCAN", "starting_structure": "a calculated one from the Alexandria database"}, "ground_state": {"method": "r²SCAN", "program": "our DFT code", "energy_above_hull_meV_per_atom": 27, "magnetic_order": "none"}, "run_times": {"this_property": ["Our DFT code, r²SCAN single point with Bader charges (10 atoms, 486 k-points): 42 s on 4 vCPUs (AMD EPYC)."]}}